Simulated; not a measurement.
{"material": "amorphous Si₂₉Se₇₁", "nominal_atomic_percent": {"Se": 71.0, "Si": 29.0}, "how_its_cells_were_made": "A learned potential (a NEP) cooled 6 melts of about 100 atoms (starting temperature 1200 K) at 0.7 K/ps, under 0.3 GPa, and another, PET-MAD, annealed them. VASP, in r²SCAN+rVV10 without spin, then relaxed each glass's atoms and volume at 0 K. The melts were cooled under a load, which was chosen to bring six trial glasses near their measured densities. So fast a quench leaves more disorder than a real glass has, and the composition may really crystallise or unmix.", "cell": "Number 3 of 6. One cell's values scatter about the glass's.", "atoms_in_the_cell": {"Se": 71, "Si": 29}, "structure": {"method": "A learned potential's quench, last relaxed in r²SCAN+rVV10 by our DFT code.", "cubic_cell_side_angstrom": 14.732, "positions_angstrom": {"Se": [[6.33, 1.58, 8.01], [0.07, 5.72, 12.33], [0.41, 0.51, 5.12], [8.91, 10.53, 1.19], [5.01, 9.26, 9.29], [11.17, 5.7, 2.11], [6.09, 4.72, 1.44], [10.74, 9.04, 10.49], [3.83, 11.16, 4.46], [4.91, 1.37, 0.25], [2.63, 12.07, 10.86], [1.34, 8.43, 9.94], [4.75, 8.17, 1.28], [11.23, 7.94, 12.48], [12.96, 12.67, 8.9], [7.3, 11.01, 4.89], [0.52, 10.26, 13.61], [7.8, 13.57, 10.79], [5.59, 12.71, 7.74], [10.5, 12.32, 3.83], [6.41, 12.11, 12.02], [0.45, 14.07, 13.33], [3.73, 6.07, 11.02], [9.96, 10.7, 7.3], [13.51, 11.24, 10.68], [8.38, 13.93, 14.48], [5.6, 4.13, 5.14], [4.26, 0.48, 11.38], [7.7, 6.41, 13.0], [9.08, 0.63, 3.06], [13.25, 9.07, 7.84], [12.91, 6.62, 5.01], [2.94, 2.52, 3.1], [1.18, 8.8, 5.1], [5.72, 3.59, 12.41], [2.02, 13.74, 2.22], [7.61, 8.83, 12.35], [8.73, 5.44, 11.19], [11.49, 1.13, 14.68], [12.33, 2.88, 4.18], [13.52, 2.26, 11.02], [8.63, 2.95, 3.59], [12.11, 11.84, 12.51], [14.47, 1.39, 9.08], [8.39, 8.25, 0.88], [9.18, 3.19, 5.84], [2.96, 4.88, 14.66], [3.82, 9.09, 12.81], [0.82, 4.29, 5.69], [9.49, 1.73, 11.51], [13.32, 12.56, 1.17], [5.64, 14.43, 4.68], [3.38, 6.34, 7.31], [14.42, 1.53, 1.51], [12.88, 2.14, 7.44], [3.75, 12.41, 14.18], [14.73, 4.9, 2.06], [6.91, 5.02, 8.28], [6.74, 8.0, 2.54], [12.0, 5.46, 9.69], [8.33, 8.78, 10.22], [3.13, 6.12, 3.58], [11.77, 4.39, 13.29], [12.35, 9.31, 2.29], [8.55, 2.98, 0.13], [9.66, 8.5, 4.36], [8.95, 14.21, 6.57], [6.2, 7.9, 6.02], [13.3, 11.61, 5.45], [1.71, 11.26, 7.58], [0.81, 4.74, 9.07]], "Si": [[10.31, 2.63, 13.44], [9.37, 0.95, 0.82], [1.49, 6.24, 10.62], [13.97, 12.18, 13.75], [2.88, 9.94, 6.15], [1.66, 4.36, 3.56], [4.18, 5.95, 1.54], [3.48, 8.31, 10.7], [4.33, 8.42, 7.25], [11.52, 7.53, 3.45], [7.93, 0.34, 12.51], [10.34, 10.18, 2.95], [14.12, 2.49, 5.56], [12.22, 11.07, 7.39], [7.05, 3.34, 6.73], [12.89, 4.96, 3.43], [6.67, 14.48, 6.73], [4.32, 13.06, 12.05], [5.51, 12.29, 5.48], [13.88, 4.51, 10.61], [10.94, 5.82, 11.66], [0.01, 10.17, 6.49], [5.79, 1.36, 12.86], [0.2, 14.16, 0.87], [5.5, 5.82, 6.66], [9.14, 12.11, 5.68], [1.27, 0.98, 3.05], [4.89, 3.62, 14.55], [2.54, 10.98, 12.86]]}}, "density": {"method": "The volume that VASP's r²SCAN+rVV10 gave after the learned potential's quench.", "known_error": "It was about 4% under the measured density in 32 chalcogenide glasses and films.", "g_per_cm3": 3.33}, "thermal_conductivity": {"method": "Calculated by the harmonic theory of Allen and Feldman, in r²SCAN+rVV10 without spin, by our plane-wave PAW DFT code. That relaxed the cell's atoms again at its volume, to 0.003 eV/Å, and found its force constants by perturbation theory, at 300 eV and Γ. They were interpolated to 4×4×4 wavevectors, with the long-ranged forces of the Born charges. A mode's diffusivity sums its couplings to the others by the heat flux, and we gave that sum's delta function a Gaussian's standard deviation of 0.47 meV, which is four spacings of the lower half of the modes. The modes have Bose–Einstein statistics, and the structure is frozen at every temperature. Anharmonicity, the long free paths of sound waves, any electrons' heat and a film's interfaces are left out.", "known_error": "It usually reads low, and it failed its check on changes. For about 35 chalcogenide glasses and films at room temperature, it gave a median of about 0.75 of the measured value, and 0.6 to 1.15 for eight in ten. Most bulk selenides read about 0.7, as did Ge₂Sb₂Te₅, the best-measured film, while one laboratory's films and two Te-rich glasses mostly read high. It followed the changes among bulk Ge–Ga–Se glasses, but among like tellurides it did worse than assuming none. Other temperatures are unchecked, and many such glasses soften or crystallise below 600 K.", "at_300_k_w_per_m_k": 0.141, "along_x_y_and_z_at_300_k_w_per_m_k": [0.153, 0.164, 0.107], "by_temperature_w_per_m_k": {"100 K": 0.114, "150 K": 0.126, "200 K": 0.133, "250 K": 0.138, "300 K": 0.141, "400 K": 0.145, "500 K": 0.147, "600 K": 0.148}}, "dielectric_response": {"method": "Perturbation theory in r²SCAN+rVV10 by our DFT code, on one shifted k-point, with the ions' part from the harmonic modes at Γ. One soft mode can dominate that part in a cell.", "known_error": "These weren't checked against measurements, and defect levels in a quenched cell's gap can inflate them. In 99 chalcogenide cells the electronic constant was a median 6% above that of a method in VASP, and the static one 9%.", "electronic_dielectric_constant": 4.61, "static_dielectric_constant": 5.77, "mean_born_charges_e": {"Se": -0.87, "Si": 2.14}}, "run_times": ["r²SCAN+rVV10 relaxation, perturbation theory with a field and Allen–Feldman sums in our DFT code (100 atoms): 1,106 s on 16 vCPUs (AMD EPYC)."]}